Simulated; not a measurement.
{"formula": "Y3SbSe6", "space_group": "Cmc2_1", "property": "lattice thermal conductivity", "of": {"temperature_K": 300}, "method": {"name": "harmonic phonons by finite displacements in r²SCAN+rVV10", "program": "Our DFT code for the forces and phonopy 4.13 for the interpolation, with our own scripts for the force constants and sums", "known_error": "In our tests of r²SCAN, 11 of 136 crystals with a measured structure had an imaginary mode, and in 7 crystals whose lowest mode was at 20i to 73i cm⁻¹, VASP's lay within 9 cm⁻¹ of it."}, "notes": ["Wavevectors q are in the reciprocal axes of the conventional cell. After ≡ comes the shortest equivalent one.", "The values leave out spin–orbit coupling.", "The remaining notes are on the crystal's structure and ground state.", "Without spin–orbit coupling, a narrow gap in r²SCAN+rVV10 of a compound of Sb, Te, Hg or Tl can be too wide as well as too narrow."], "structure": {"cell": {"a": 11.007, "b": 13.876, "c": 7.023}, "sites": [["Y", "4a", 0, 0.0931, 0], ["Y", "8b", 0.1834, 0.3999, 0.1039], ["Sb", "4a", 0, 0.3205, 0.6194], ["Se", "4a", 0, 0.2662, 0.2422], ["Se", "4a", 0, 0.4914, 0.8708], ["Se", "8b", 0.1664, 0.0343, 0.2967], ["Se", "8b", 0.1693, 0.2323, 0.8218]], "relaxed_in": "r²SCAN+rVV10", "starting_structure": "a calculated one from the Alexandria database"}, "values": {"conductivity_W_per_m_K": null}, "ground_state": {"method": "r²SCAN+rVV10", "program": "our DFT code", "energy_above_hull_meV_per_atom": 71, "magnetic_order": "none"}, "notes_on_the_results": {"notes": ["No conductivity was calculated, since the Boltzmann equation needs every phonon to be real.", "There are imaginary modes at 2 of the 6 wavevectors that were calculated. The lowest calculated mode is 33i cm⁻¹ at the zone-boundary point q = (1, 0, 0) ≡ (0, 1, 0). It has 57% of its kinetic energy on Se and 41% on Sb. So the crystal would distort at 0 K, unless zero-point motion prevents it. Heat can make such a structure stable, which harmonic phonons can't show."]}, "run_times": {"this_property": ["Our DFT code, r²SCAN+rVV10 single point, 146 runs: from 16 s (20 atoms, 64 k-points) to 4.4 min (40 atoms, 32 k-points) on 16 vCPUs, summing to 2.9 h.", "Our DFT code, r²SCAN DFPT permittivity and Born charges with their ground state (20 atoms, 48 k-points, further k-points of its own for the field's response): 2.4 min on 16 vCPUs (Intel Xeon).", "phonopy, phonon spectrum and thermal properties from given force constants (20 atoms): 3 s on 4 vCPUs (AMD EPYC).", "phonopy, phonon density of states from given force constants (20 atoms): 2 s on 4 vCPUs (AMD EPYC).", "Together these used 47 vCPU-hours."]}}